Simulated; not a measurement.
{"formula": "Li6VCl8", "space_group": "Fm-3m", "property": "refractive index and optical absorption", "method": {"name": "r²SCAN+U by independent particles, moved to HSE06's gap, without excitons, local fields, phonons or spin–orbit coupling", "program": "dft", "known_error": "We have no test on magnets, and in our tests on 54 other crystals with direct gaps over 1.2 eV, it missed the refractive index measured below the gap by 3% on average."}, "notes": ["In a magnet one shift for all transitions is crude, and those within an ion's own shell, which colour many such crystals, are missing.", "The onsets share the error of HSE06's gap. In our tests on 44 magnetic insulators of 3d metals, HSE06 missed the measured gap, mostly an edge of absorption, by 0.7 eV on average, and was usually too wide.", "The remaining notes are on the crystal's structure and ground state.", "In our tests on five chlorides and bromides, the gap in r²SCAN with a U was up to 1.5 eV too narrow.", "r²SCAN+U can choose the wrong magnetic order, or give one to a crystal that really has none."], "caution": "Some of these results are doubtful; see the notes after them.", "values": {"refractive_index_at_long_wavelengths": 1.71, "electronic_permittivity": 2.94, "refractive_index_at_589_nm": 1.73, "abbe_number": 53, "onset_of_direct_absorption_at_1_per_μm_eV": 5.66, "onset_above_band_gap_eV": 1.14, "onset_of_direct_absorption_at_10_per_μm_eV": 7.23, "direct_absorption_at_589_nm_per_μm": 0, "efficiency_of_an_ideal_solar_cell_0.5_μm_thick_by_direct_absorption_percent": 0.0}, "structure": {"cell": {"a": 10.26}, "sites": [["Li", "24d", 0, 0.25, 0.25], ["V", "4a", 0, 0, 0], ["Cl", "8c", 0.25, 0.25, 0.25], ["Cl", "24e", 0.2429, 0, 0]], "relaxed_in": "r²SCAN+U (U = 1 eV on V)", "starting_structure": "a measured one from the Crystallography Open Database"}, "ground_state": {"method": "r²SCAN+U", "program": "dft", "energy_above_hull_meV_per_atom": 0, "magnetic_order": "antiferromagnetic"}, "notes_on_the_results": {"notes": ["Every transition is moved up by 1.09 eV, which makes the least direct gap 4.53 eV, as in HSE06. That is also its band gap.", "The transition across r²SCAN+U's least direct gap is forbidden or nearly so: its Kane energy 2|p|²/m is under 0.01 eV. The first transition at that point whose mean Kane energy is 1 eV or more lies 2.99 eV higher.", "Direct absorption that is under 1 per μm, but can still matter in a thick piece, begins at the least direct gap of 4.53 eV.", "The polarisations' onsets lie close together: their spread, from where one reaches 1 per μm to where all do, is 0.01 eV.", "Up to 12 eV, the mean ε₂, smoothed, has a peak of 6.6 at 11.1 eV.", "The order of its spins splits polarisations that the given structure makes alike, so the spread of the onsets is unsure, and the birefringence may owe something to that order.", "The remaining notes are on the crystal's structure and ground state.", "The spins lie 7.3 Å or more apart and hardly couple, so they would be paramagnetic at all but the lowest temperatures."]}, "run_times": {"this_property": ["HSE06 single point with band energies (30 atoms, 18 k-points, bands at 4 k-points, spin-polarised): 53 s on 16 vCPUs (AMD EPYC).", "r²SCAN+U single point with independent-particle optics, 2 runs (30 atoms, 108 k-points, spin-polarised): 25 s (1 k-point for the optics, 62 empty bands) and 13 min (117 empty bands) on 16 vCPUs (AMD EPYC).", "Together these used 3.8 vCPU-hours."]}}